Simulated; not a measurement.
{"formula": "NaCuHfSeS2", "space_group": "Cmcm", "property": "electric field gradients and quadrupole couplings", "method": {"name": "r²SCAN", "program": "dft", "known_error": "In our tests on 74 crystals, 83 quadrupole couplings of various elements lay typically 10% from the measured ones, and within 25% four times in five, though small ones can be far off."}, "notes": ["The gradients are for atoms at rest. Vzz is the tensor's principal value of largest size. A coupling is the size of eQVzz/h, for the isotope's tabulated quadrupole moment Q (Stone, IAEA, INDC(NDS)-0833, 2021).", "Spin–orbit coupling is left out, which can move the gradients at and beside Hf. In our tests it moved some heavy elements' by next to nothing, and Bi's in Bi₂Se₃ by over half.", "The remaining notes are on the crystal's structure and ground state.", "r²SCAN puts Cu's and Ag's filled d levels too high, so such a compound's gap is typically 0.6 to 1.1 eV too narrow, and can close."], "caution": "Some of these results are doubtful; see the notes after them.", "structure": {"cell": {"a": 3.708, "b": 13.262, "c": 9.959}, "sites": [["Na", "4c", 0, 0.2347, 0.25], ["Cu", "4c", 0, 0.5302, 0.25], ["Hf", "4a", 0, 0, 0], ["Se", "4c", 0, 0.9125, 0.25], ["S", "8f", 0, 0.3748, 0.5613]], "relaxed_in": "r²SCAN", "starting_structure": "a calculated one from the Open Quantum Materials Database"}, "values": {"sites": {"Na": {"Vzz_1e21_V_per_m2": 0.3, "asymmetry": 0.04, "isotope": "23Na", "quadrupole_coupling_size_MHz": 0.758, "highest_NQR_line_MHz": 0.379}, "Cu": {"Vzz_1e21_V_per_m2": 1.29, "asymmetry": 0.37, "Vzz_axis": "along a", "isotope": "63Cu", "quadrupole_coupling_size_MHz": 6.84, "highest_NQR_line_MHz": 3.5}, "Hf": {"Vzz_1e21_V_per_m2": 13.6, "asymmetry": 0.15, "isotope": "177Hf", "quadrupole_coupling_size_MHz": 1109, "highest_NQR_line_MHz": 237}, "Se": {"Vzz_1e21_V_per_m2": -2.45, "asymmetry": 0.87}, "S": {"Vzz_1e21_V_per_m2": 3.23, "asymmetry": 0.57, "isotope": "33S", "quadrupole_coupling_size_MHz": 5.42, "highest_NQR_line_MHz": 2.85}}}, "ground_state": {"method": "r²SCAN", "program": "dft", "energy_above_hull_meV_per_atom": 16, "magnetic_order": "none"}, "notes_on_the_results": {"notes": ["By Löwdin's projections, Cu's d orbitals hold 9.74 electrons, and dxy + dx²−y² − (dxz + dyz)/2 − dz² is −0.04, with z along the axis of Vzz. These counts move charge from anions to cations, so they compare only between sites with like neighbours, and to about 0.03 electron. A positive imbalance makes Vzz more positive, but uneven p orbitals, which aren't counted, often outweigh it.", "Where the asymmetry is near 1, Vzz's sign and axis say little."]}, "run_times": {"this_property": ["r²SCAN single point with electric field gradients (12 atoms, 160 k-points): 35 s on 4 vCPUs (Intel Xeon).", "r²SCAN single point (12 atoms, 160 k-points): 40 s on 4 vCPUs (Intel Xeon).", "Together these used 5.0 vCPU-minutes."]}}